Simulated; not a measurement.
{"material": "amorphous SiO₂/largely crystalline HfO₂ with an oxide layer of 50% Al and 50% La", "family": "dipole layers between amorphous silica and largely crystalline hafnia", "design": {"dopant": "Al", "codopant": "La", "share": 50}, "added_cations_1e14_per_cm2": {"Al": 3.63, "La": 3.63}, "method": "Learned potentials made this structure. NEP89 quenched the two films, and PET-MAD relaxed them, and then, with every mass set to 25 u, melted the middle of the stack at 5000 K, held it at 3200 K for 4.5 ps, cooled it to 1400 K in 9 ps and then to 100 K, and relaxed it. r²SCAN at 500 eV (PAW, Γ point, dipole correction) then relaxed it for up to 12 steps, towards 0.12 eV/Å. Atoms tagged 0 stayed where the potentials put them, and those tagged 2 moved as one body. The undoped stacks' and crystalline oxides' values were calculated beforehand in the DFT code, with the same PAW files. A threshold shift is the vacuum step of a blank, which is the same stack with a layer of HfO₂, less this stack's.", "check_against_measurements": "This method missed its check: for six elements, differences between mean shifts were 0.32 V off, where 0.25 was allowed and predicting no change gives 0.44. That supports a large change's direction, and not its size. The other quantities are unchecked. Measured with Al alone, in other stacks: +40 mV for each 10¹⁴/cm² (Suarez-Segovia et al., IEEE Electron Device Letters), and +0.12 V for 0.56 nm of its oxide (Zheng et al., IEEE Transactions on Electron Devices, 2022).", "limits": "There is no silicon channel, gate metal or fixed charge, and the layer was put at the interface by hand. The potentials have no explicit long-range electrostatics. PET-MAD's energies favour large dipoles more than r²SCAN's do, so it probably exaggerates differences between layers. The slab's free faces can set its gap. The melt's height is fixed by an assumed volume for each oxide, which the added thickness mostly repeats.", "note": "This is one small glass. Its step scatters from glass to glass by 0.6 to 1.2 V, depending on the layer, so only the mean of many is a prediction. A state's shares are as the DFT code divides it among the atoms, and another division would give other shares.", "zero_of_the_shifts": "The blank only adds HfO₂ to HfO₂, which should shift nothing, yet its vacuum step lies 0.26 ± 0.05 V from that of the stack with no layer, for an unknown cause. So the zero of these shifts is unsure by about that much, and those from the blank were mostly more negative than the measured ones.", "threshold_shift_of_all_cells_V": {"mean": -0.405, "standard_error": 0.08, "cells": 128, "mean_from_the_stack_with_no_layer": -0.14}, "r2SCAN": {"vacuum_step_hafnia_less_silica_eV": -0.792, "slab_gap_eV": 3.711, "highest_filled_state_shares": {"O": 0.94, "Si": 0.0, "Hf": 0.05, "La": 0.0, "Al": 0.0}, "lowest_empty_state_shares": {"O": 0.04, "Si": 0.0, "Hf": 0.0, "La": 0.96, "Al": 0.0}, "threshold_shift_V": -0.498, "largest_force_left_eV_per_angstrom": 0.107, "dopants": {"Al": {"effective_coordination_number": 4.34, "oxygen_bond_angstrom": 1.778, "share_of_its_oxygens_on_Si": 0.53, "share_of_its_oxygens_on_Hf": 0.53}, "La": {"effective_coordination_number": 4.14, "oxygen_bond_angstrom": 2.333, "share_of_its_oxygens_on_Si": 0.58, "share_of_its_oxygens_on_Hf": 0.47}}, "Si_O_Si_bridges": 39, "oxygens_on_one_Si": 18, "O_O_bonds": 0}, "structure_from_the_learned_potentials": {"cell_angstrom": [10.5, 10.5, 29.0], "elements": "O Si O Si O O O Si Si Si Si O O O O O O O Si O O O O O O O O Si Si O O O Si Si Si Si O O O O O Si O Si Si O O Si O O O Si Si Si O O Si O O O O O O O O O O Si Si O O Si O O O Hf Hf O O O O Hf Hf O O Hf O O O Hf Hf O Hf O O O O O O Hf Hf Hf O Hf Hf O O O O O O O O O Hf Hf Hf O O O O Hf Hf O O O Hf O O Hf O Hf Hf O Hf O O O O Hf O O O O La La Al O O Al O O La O Al O La O O O Al O O O", "tags": "00011100100010000111001100100010110000110000111000011111110011111011111012211122112222122111112111222211121111111112222122222211112121212212222211111111111111111111", "positions_angstrom": [[5.39, 8.342, 5.817], [2.246, 3.444, 5.901], [2.34, 6.485, 7.885], [3.6, 8.983, 10.898], [9.094, 5.243, 10.63], [6.756, 6.769, 15.763], [1.194, 2.421, 5.184], [0.856, 8.887, 6.4], [7.831, 4.453, 10.034], [4.861, 2.137, 6.516], [2.404, 6.354, 6.256], [0.125, 1.775, 7.509], [9.665, 9.451, 10.404], [1.341, 10.381, 5.962], [5.27, 7.155, 8.133], [6.27, 3.005, 6.528], [5.158, 4.375, 8.376], [5.184, 2.579, 10.573], [5.435, 2.464, 12.178], [5.765, 3.929, 12.881], [3.773, 2.955, 5.609], [7.704, 4.504, 8.411], [5.628, 0.453, 16.298], [1.881, 2.306, 12.067], [3.962, 6.274, 5.887], [1.108, 8.76, 7.997], [3.082, 3.751, 10.033], [6.443, 4.4, 7.38], [5.823, 9.786, 6.431], [7.312, 9.922, 5.842], [7.42, 0.254, 10.195], [1.628, 7.661, 5.661], [6.524, 5.359, 12.498], [7.85, 1.476, 11.167], [0.986, 2.712, 8.489], [5.941, 8.342, 8.988], [6.418, 5.698, 6.388], [5.719, 9.681, 8.06], [3.174, 0.005, 10.728], [2.544, 7.969, 10.13], [4.353, 1.982, 8.067], [0.433, 1.247, 6.005], [5.031, 0.62, 5.957], [8.786, 10.09, 6.395], [9.698, 10.044, 11.962], [5.134, 8.604, 10.381], [3.77, 8.762, 12.513], [1.553, 7.498, 8.899], [9.752, 8.802, 6.132], [9.444, 0.815, 5.543], [1.853, 4.984, 5.566], [2.338, 3.772, 11.53], [0.108, 5.164, 10.134], [0.804, 6.327, 16.319], [8.602, 9.28, 12.86], [4.319, 1.996, 13.236], [4.997, 9.454, 16.623], [7.922, 2.895, 10.444], [0.121, 3.906, 9.136], [8.699, 10.322, 8.01], [7.528, 8.271, 9.313], [6.657, 5.194, 10.873], [6.699, 1.456, 12.335], [0.36, 6.633, 9.518], [0.81, 10.263, 12.253], [2.088, 3.343, 7.5], [1.372, 1.648, 9.588], [8.383, 9.672, 9.44], [4.402, 3.167, 9.236], [9.268, 1.141, 11.835], [6.172, 7.703, 20.133], [5.295, 6.881, 6.531], [0.966, 6.47, 17.975], [7.843, 0.541, 23.812], [7.515, 9.291, 21.999], [8.299, 5.699, 15.36], [4.694, 2.245, 19.729], [0.933, 7.476, 20.241], [10.284, 0.546, 23.762], [4.986, 9.297, 21.803], [4.263, 5.397, 14.796], [2.274, 3.581, 16.976], [1.152, 4.041, 22.288], [2.592, 4.04, 23.814], [5.033, 7.545, 23.761], [8.989, 5.791, 23.388], [8.889, 4.116, 20.065], [7.843, 4.041, 23.816], [2.266, 2.291, 22.0], [10.213, 2.392, 19.66], [7.573, 4.058, 18.568], [0.951, 0.62, 20.08], [7.543, 7.468, 18.596], [3.747, 4.943, 17.543], [2.593, 0.54, 23.814], [6.135, 4.023, 20.153], [3.197, 4.456, 12.712], [3.653, 2.035, 17.73], [7.515, 2.292, 22.001], [3.737, 5.79, 23.389], [3.738, 9.289, 23.388], [6.402, 4.042, 22.289], [5.191, 3.277, 15.567], [10.132, 5.765, 19.723], [10.046, 9.319, 19.713], [2.265, 9.291, 22.0], [5.659, 6.692, 12.774], [3.769, 9.579, 17.698], [8.755, 9.019, 18.077], [1.109, 2.32, 18.085], [9.021, 0.556, 19.812], [3.587, 3.87, 19.911], [8.841, 2.539, 18.105], [3.591, 7.413, 19.386], [4.571, 5.534, 19.671], [1.152, 0.541, 22.288], [8.989, 2.291, 23.39], [10.284, 4.046, 23.758], [10.238, 2.298, 21.804], [0.856, 4.142, 20.128], [7.844, 7.541, 23.813], [1.153, 7.541, 22.286], [8.988, 9.291, 23.388], [2.593, 7.539, 23.812], [10.237, 9.3, 21.802], [10.236, 5.8, 21.803], [4.826, 9.289, 19.635], [8.698, 5.815, 18.138], [6.112, 0.41, 19.988], [5.443, 5.2, 16.365], [2.265, 5.789, 21.999], [2.158, 0.5, 18.223], [6.402, 7.541, 22.288], [4.82, 8.789, 15.176], [6.402, 0.54, 22.287], [6.09, 5.788, 18.291], [7.516, 5.79, 22.002], [10.284, 7.546, 23.759], [8.909, 7.51, 20.067], [3.738, 2.29, 23.39], [4.988, 2.297, 21.805], [5.033, 4.045, 23.761], [5.034, 0.542, 23.76], [4.986, 5.8, 21.804], [6.25, 8.806, 13.212], [2.409, 0.725, 14.19], [5.104, 2.046, 16.741], [1.973, 7.109, 15.555], [7.858, 5.406, 13.43], [1.695, 0.862, 11.043], [0.836, 4.704, 16.187], [1.909, 0.412, 16.178], [3.041, 6.799, 13.619], [7.381, 4.297, 16.418], [4.047, 3.66, 14.161], [3.586, 0.477, 19.807], [7.662, 0.556, 18.036], [6.059, 8.882, 17.796], [1.134, 4.876, 11.352], [6.091, 2.516, 18.135], [1.946, 7.682, 18.817], [1.168, 9.205, 18.394], [9.878, 6.799, 15.713], [2.673, 2.933, 15.136]]}, "structure_after_r2SCAN": {"cell_angstrom": [10.5, 10.5, 29.0], "elements": "O Si O Si O O O Si Si Si Si O O O O O O O Si O O O O O O O O Si Si O O O Si Si Si Si O O O O O Si O Si Si O O Si O O O Si Si Si O O Si O O O O O O O O O O Si Si O O Si O O O Hf Hf O O O O Hf Hf O O Hf O O O Hf Hf O Hf O O O O O O Hf Hf Hf O Hf Hf O O O O O O O O O Hf Hf Hf O O O O Hf Hf O O O Hf O O Hf O Hf Hf O Hf O O O O Hf O O O O La La Al O O Al O O La O Al O La O O O Al O O O", "tags": "00011100100010000111001100100010110000110000111000011111110011111011111012211122112222122111112111222211121111111112222122222211112121212212222211111111111111111111", "positions_angstrom": [[5.39, 8.342, 5.817], [2.246, 3.444, 5.901], [2.34, 6.485, 7.885], [3.62, 8.996, 10.876], [9.113, 5.237, 10.631], [6.97, 6.744, 15.516], [1.194, 2.421, 5.184], [0.856, 8.887, 6.4], [7.881, 4.414, 10.012], [4.861, 2.137, 6.516], [2.404, 6.354, 6.256], [0.125, 1.775, 7.509], [9.7, 9.38, 10.354], [1.341, 10.381, 5.962], [5.27, 7.155, 8.133], [6.27, 3.005, 6.528], [5.158, 4.375, 8.376], [5.272, 2.546, 10.506], [5.52, 2.42, 12.106], [5.815, 3.893, 12.798], [3.773, 2.955, 5.609], [7.704, 4.504, 8.411], [5.845, 0.394, 16.068], [1.888, 2.258, 12.035], [3.962, 6.274, 5.887], [1.108, 8.76, 7.997], [3.104, 3.697, 10.018], [6.443, 4.4, 7.38], [5.823, 9.786, 6.431], [7.312, 9.922, 5.842], [7.471, 0.216, 10.203], [1.628, 7.661, 5.661], [6.548, 5.318, 12.386], [7.945, 1.446, 11.143], [0.986, 2.712, 8.489], [5.941, 8.342, 8.988], [6.418, 5.698, 6.388], [5.719, 9.681, 8.06], [3.23, 0.016, 10.642], [2.553, 7.975, 10.121], [4.353, 1.982, 8.067], [0.433, 1.247, 6.005], [5.031, 0.62, 5.957], [8.786, 10.09, 6.395], [9.787, 9.972, 11.908], [5.148, 8.592, 10.376], [3.761, 8.791, 12.485], [1.553, 7.498, 8.899], [9.752, 8.802, 6.132], [9.444, 0.815, 5.543], [1.853, 4.984, 5.566], [2.358, 3.714, 11.505], [0.127, 5.156, 10.144], [1.001, 6.282, 16.117], [8.737, 9.203, 12.846], [4.394, 1.934, 13.126], [5.232, 9.408, 16.456], [8.038, 2.857, 10.406], [0.121, 3.906, 9.136], [8.699, 10.322, 8.01], [7.532, 8.249, 9.289], [6.655, 5.135, 10.772], [6.811, 1.461, 12.31], [0.376, 6.628, 9.536], [0.897, 10.178, 12.156], [2.088, 3.343, 7.5], [1.371, 1.635, 9.566], [8.405, 9.634, 9.424], [4.433, 3.153, 9.228], [9.358, 1.069, 11.796], [6.452, 7.634, 19.905], [5.295, 6.881, 6.531], [1.198, 6.395, 17.766], [8.131, 0.462, 23.575], [7.803, 9.212, 21.761], [8.498, 5.652, 15.122], [4.972, 2.167, 19.51], [1.21, 7.386, 20.013], [10.572, 0.467, 23.524], [5.274, 9.218, 21.565], [4.364, 5.346, 14.676], [2.497, 3.555, 16.867], [1.44, 3.962, 22.05], [2.88, 3.961, 23.577], [5.321, 7.467, 23.523], [9.277, 5.712, 23.15], [9.148, 4.032, 19.824], [8.131, 3.962, 23.579], [2.554, 2.212, 21.762], [10.443, 2.315, 19.427], [7.83, 3.987, 18.322], [1.216, 0.54, 19.861], [7.816, 7.394, 18.376], [3.997, 4.91, 17.392], [2.881, 0.461, 23.576], [6.412, 3.956, 19.912], [3.259, 4.381, 12.649], [3.891, 1.969, 17.534], [7.803, 2.213, 21.763], [4.025, 5.711, 23.151], [4.026, 9.21, 23.15], [6.69, 3.964, 22.052], [5.396, 3.245, 15.383], [10.396, 5.683, 19.492], [10.313, 9.231, 19.476], [2.553, 9.212, 21.762], [5.674, 6.642, 12.645], [4.026, 9.543, 17.528], [9.028, 8.94, 17.847], [1.343, 2.248, 17.89], [9.296, 0.481, 19.551], [3.862, 3.785, 19.709], [9.091, 2.473, 17.851], [3.866, 7.348, 19.165], [4.837, 5.456, 19.445], [1.44, 0.462, 22.051], [9.277, 2.213, 23.152], [10.572, 3.967, 23.52], [10.526, 2.219, 21.566], [1.129, 4.077, 19.868], [8.132, 7.462, 23.576], [1.441, 7.462, 22.048], [9.276, 9.212, 23.151], [2.881, 7.461, 23.574], [10.525, 9.221, 21.565], [10.524, 5.721, 21.565], [5.102, 9.223, 19.436], [8.953, 5.74, 17.907], [6.4, 0.338, 19.74], [5.649, 5.17, 16.157], [2.553, 5.711, 21.762], [2.411, 0.436, 18.063], [6.69, 7.462, 22.05], [4.997, 8.696, 15.047], [6.69, 0.462, 22.05], [6.352, 5.737, 18.06], [7.804, 5.711, 21.764], [10.572, 7.467, 23.521], [9.178, 7.431, 19.841], [4.026, 2.211, 23.152], [5.276, 2.218, 21.568], [5.321, 3.966, 23.523], [5.322, 0.464, 23.522], [5.274, 5.721, 21.567], [6.413, 8.694, 13.201], [2.522, 0.607, 14.078], [5.323, 1.99, 16.524], [2.14, 7.133, 15.382], [7.936, 5.385, 13.219], [1.74, 0.832, 10.992], [1.096, 4.668, 15.953], [2.07, 0.293, 16.055], [3.134, 6.725, 13.443], [7.596, 4.267, 16.171], [4.163, 3.605, 14.065], [3.864, 0.414, 19.635], [7.925, 0.479, 17.776], [6.327, 8.821, 17.57], [1.166, 4.84, 11.343], [6.345, 2.45, 17.888], [2.22, 7.592, 18.595], [1.454, 9.116, 18.199], [10.077, 6.746, 15.502], [2.86, 2.838, 15.067]]}, "run_times": ["melt and quench of 2 cells with the learned potential PET-MAD, 64 runs (164 atoms): 2,289 to 4,539 s each on 4 vCPUs (AMD EPYC, Intel Xeon).", "r²SCAN relaxation, 128 runs (164 atoms): 127 to 995 s each on 16 vCPUs (AMD EPYC, Intel Xeon).", "HSE06 single point, 4 runs (164 atoms): 463 to 758 s each on 16 vCPUs (AMD EPYC)."]}